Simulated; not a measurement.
{"material": "amorphous Hf₀.₆B₀.₄O₁.₈ on InGaAs₂", "family": "amorphous insulators on silicon, germanium and other cubic channels", "design": {"channel": "InGaAs2", "host": "Hf", "guest": "B", "share": 0.4, "nitrogen": 0}, "what": "one periodic stack of amorphous Hf₀.₆B₀.₄O₁.₈ and InGaAs₂(001), with two interfaces", "formula": "Ga24Hf33In24As40B22O111", "method": "A stack is periodic, with two abrupt interfaces on InGaAs₂(001), and has no native oxide, interlayer, hydrogen or fixed charge. Both of the channel's faces end in Ga and In. The insulator has just enough extra anions to take the electrons of the faces' cut bonds. The channel is an unstrained, ordered cell of eight atoms, and not a random alloy. The insulator was melted and quenched between the faces by the learned potential PET-MAD, with every mass set to 25 u, under restraints that keep the channel whole, its back bonds free of anions, the anions apart and the film unpolarised. Then r²SCAN relaxed it for up to about eight steps at one k-point, with the channel's inner planes held, and lined up the two sides by the potentials at their atoms. The insulator's edges are medians over 6 cells of the glass alone, which PET-MAD quenched and r²SCAN relaxed. They are from PBE0 with 1/ε∞ of exact exchange, in one snapshot of PET-MAD's zero-point and 300 K vibrations. The channel's edges are HSE06's at r²SCAN's lattice, with the valence edge raised as spin–orbit coupling raises r²SCAN's. The code is our DFT code, but for the channel's lattice and spin–orbit shift and the glass's ε∞, which are VASP's.", "check_against_measurements": {"summary": "This method failed its check, against internal photoemission from one group on 12 channels and photoemission from seven groups on silicon. Between channels, a change in the insulator's conduction edge over the channel's valence edge was 0.68 eV off (root mean square), where 0.5 was allowed and predicting no change gives 0.70. A change of insulator was 0.69 eV off for electrons, against 0.64, and 0.87 for holes, against 0.92. Without silica, both were about twice as far off as predicting no change. Against internal photoemission, the conduction edges of insulators other than silica lay 0.5 eV too low on silicon, on average, and 0.5 eV too high on germanium. Barriers for holes were 0.7 eV too high on average, and Al₂O₃'s and HfO₂'s on silicon 0.9 to 2.3 eV too high. Nine of the alloy channels weren't compared, SiGe among them. The channel's gap, which the barrier for electrons subtracts, is unchecked, as are the density, the permittivity and the bonds.", "properties": {}}, "caveats": ["The potential feels no long-range field, and it sets where the ions near the interface end up, and so the interface's dipole. Melting eight pairs again in r²SCAN moved their mean barriers by up to 0.7 eV, and the standard errors leave that out.", "A stack has a gap if r²SCAN gives it over 0.3 eV at its one k-point. The others are averaged in, and the mean is unsound if they are the majority.", "By our own rule, a cell is partly crystallised if its cations' strongest Bragg peak is over half a perfect crystal's. Glassy ones have 0.15 to 0.4 of it, and some lie between.", "The hybrid's gaps of these glasses can miss those of real films by about 2 eV either way. Silica's is 9.9 eV against a measured 8.9 (Afanas'ev and Stesmans, 2000)."], "against_photoemission": "This very pair wasn't compared. In the check's HfO₂ on InGaAs₂, the insulator's conduction edge over the channel's valence edge is within 0.1 eV of one group's measured value, and the barrier for holes is 0.55 eV above what follows from that group's gap of the insulator. This design may miss by another amount.", "this_stack": {"electron_barrier_ev": 3.532, "hole_barrier_ev": 2.959, "r2scan_gap_at_one_k_point_ev": 1.522}, "mean_of_all_stacks": {"electron_barrier_ev": 3.467, "hole_barrier_ev": 3.024, "percent_with_a_gap": 100.0}, "partly_crystallised": false, "strongest_bragg_peak_of_the_cations": 0.152, "mean_atom_of_the_channel_faces": {"bonds_to_insulator_anions": 2.125, "bonds_to_insulator_cations": 0.125, "bonds_along_the_face": 0.0, "share_with_under_four_bonds": 0.0}, "largest_force_left_ev_angstrom": 0.114, "quench_ps": 14.1, "structure_from_learned_potential": {"lattice_angstrom": [[11.782, 0.0, 0.0], [0.0, 11.782, 0.0], [0.0, 0.0, 33.208]], "sites_fractional": [["Ga", 0.9987, 0.0219, 0.4399], ["In", 0.2426, 0.2298, 0.4454], ["Ga", 0.9814, 0.5085, 0.4534], ["In", 0.2938, 0.7894, 0.4422], ["Ga", 0.499, 0.987, 0.4255], ["In", 0.6931, 0.2018, 0.4514], ["Ga", 0.4954, 0.5217, 0.4425], ["In", 0.7183, 0.7069, 0.4427], ["As", 0.1037, 0.3726, 0.4076], ["As", 0.374, 0.1232, 0.3937], ["As", 0.1179, 0.8791, 0.4025], ["As", 0.3811, 0.6333, 0.3958], ["As", 0.6008, 0.364, 0.4051], ["As", 0.8704, 0.1402, 0.4012], ["As", 0.6278, 0.8594, 0.3936], ["As", 0.8852, 0.6219, 0.4003], ["Ga", 0.9964, 0.2541, 0.357], ["In", 0.2417, 0.9929, 0.3524], ["Ga", 0.0014, 0.7501, 0.3564], ["In", 0.24, 0.4938, 0.3577], ["Ga", 0.4978, 0.2513, 0.3543], ["In", 0.757, 0.0037, 0.3543], ["Ga", 0.4997, 0.7478, 0.3515], ["In", 0.7449, 0.4897, 0.358], ["As", 0.1151, 0.125, 0.3104], ["As", 0.385, 0.375, 0.3104], ["As", 0.1151, 0.625, 0.3104], ["As", 0.385, 0.875, 0.3104], ["As", 0.6151, 0.125, 0.3104], ["As", 0.885, 0.375, 0.3104], ["As", 0.6151, 0.625, 0.3104], ["As", 0.885, 0.875, 0.3104], ["Ga", 0.0, 0.0, 0.2661], ["In", 0.25, 0.25, 0.2661], ["Ga", 0.0, 0.5, 0.2661], ["In", 0.25, 0.75, 0.2661], ["Ga", 0.5, 0.0, 0.2661], ["In", 0.75, 0.25, 0.2661], ["Ga", 0.5, 0.5, 0.2661], ["In", 0.75, 0.75, 0.2661], ["As", 0.1151, 0.375, 0.2217], ["As", 0.385, 0.125, 0.2217], ["As", 0.1151, 0.875, 0.2217], ["As", 0.385, 0.625, 0.2217], ["As", 0.6151, 0.375, 0.2217], ["As", 0.885, 0.125, 0.2217], ["As", 0.6151, 0.875, 0.2217], ["As", 0.885, 0.625, 0.2217], ["Ga", 0.0, 0.25, 0.1774], ["In", 0.25, 0.0, 0.1774], ["Ga", 0.0, 0.75, 0.1774], ["In", 0.25, 0.5, 0.1774], ["Ga", 0.5, 0.25, 0.1774], ["In", 0.75, 0.0, 0.1774], ["Ga", 0.5, 0.75, 0.1774], ["In", 0.75, 0.5, 0.1774], ["As", 0.1151, 0.125, 0.133], ["As", 0.385, 0.375, 0.133], ["As", 0.1151, 0.625, 0.133], ["As", 0.385, 0.875, 0.133], ["As", 0.6151, 0.125, 0.133], ["As", 0.885, 0.375, 0.133], ["As", 0.6151, 0.625, 0.133], ["As", 0.885, 0.875, 0.133], ["Ga", 0.0016, 0.9998, 0.0881], ["In", 0.2607, 0.2438, 0.0872], ["Ga", 0.0082, 0.4959, 0.0892], ["In", 0.2518, 0.75, 0.0854], ["Ga", 0.491, 0.0048, 0.0886], ["In", 0.7592, 0.2441, 0.0886], ["Ga", 0.503, 0.4993, 0.0888], ["In", 0.7525, 0.7475, 0.0883], ["As", 0.1296, 0.3779, 0.0453], ["As", 0.3814, 0.1148, 0.0387], ["As", 0.1084, 0.8799, 0.0382], ["As", 0.4014, 0.6287, 0.0422], ["As", 0.6282, 0.3729, 0.0446], ["As", 0.8963, 0.1251, 0.0414], ["As", 0.6138, 0.8816, 0.048], ["As", 0.8978, 0.6253, 0.0461], ["Ga", 0.0265, 0.2477, 1.0], ["In", 0.2124, 0.0077, 0.9849], ["Ga", 0.9556, 0.7835, 0.9983], ["In", 0.27, 0.4978, 0.9997], ["Ga", 0.538, 0.2192, 0.0047], ["In", 0.7488, 0.9988, 0.0032], ["Ga", 0.5454, 0.7404, 0.0003], ["In", 0.7659, 0.5019, 0.0017], ["O", 0.8479, 0.9378, 0.554], ["O", 0.5983, 0.8797, 0.8769], ["O", 0.9805, 0.6778, 0.6521], ["O", 0.8103, 0.4405, 0.6866], ["Hf", 0.8672, 0.1336, 0.8655], ["B", 0.3689, 0.3917, 0.5023], ["O", 0.6595, 0.8415, 0.6133], ["Hf", 0.108, 0.1414, 0.906], ["B", 0.0978, 0.4796, 0.6805], ["O", 0.3375, 0.1976, 0.5754], ["O", 0.6131, 0.9643, 0.6756], ["O", 0.943, 0.0735, 0.9166], ["O", 0.6463, 0.1248, 0.9735], ["O", 0.6808, 0.767, 0.8131], ["Hf", 0.7788, 0.6997, 0.9364], ["B", 0.2349, 0.3254, 0.8923], ["Hf", 0.5699, 0.9962, 0.603], ["O", 0.4845, 0.4746, 0.9205], ["O", 0.2617, 0.8806, 0.8107], ["O", 0.8752, 0.4868, 0.4925], ["Hf", 0.4454, 0.4214, 0.851], ["B", 0.9596, 0.1709, 0.5691], ["Hf", 0.6308, 0.9661, 0.8168], ["Hf", 0.7034, 0.2135, 0.5612], ["B", 0.7556, 0.7166, 0.7857], ["Hf", 0.2962, 0.5815, 0.5379], ["Hf", 0.4779, 0.9951, 0.5136], ["Hf", 0.4524, 0.3168, 0.5863], ["B", 0.4991, 0.5248, 0.6507], ["O", 0.3353, 0.9958, 0.8647], ["Hf", 0.6151, 0.1915, 0.9159], ["B", 0.7066, 0.9125, 0.8871], ["O", 0.1058, 0.5675, 0.4815], ["O", 0.2679, 0.2113, 0.8854], ["O", 0.8648, 0.9704, 0.6997], ["B", 0.2602, 0.993, 0.8293], ["O", 0.4399, 0.6994, 0.768], ["B", 0.1752, 0.0378, 0.7127], ["O", 0.641, 0.6582, 0.9008], ["O", 0.8462, 0.7699, 0.7702], ["O", 0.0156, 0.2166, 0.8599], ["O", 0.9876, 0.1513, 0.5287], ["O", 0.877, 0.2488, 0.5787], ["Hf", 0.9875, 0.3354, 0.8054], ["O", 0.3292, 0.0615, 0.5226], ["O", 0.3138, 0.6137, 0.9458], ["Hf", 0.9121, 0.8311, 0.5139], ["O", 0.3652, 0.2902, 0.485], ["Hf", 0.0151, 0.596, 0.6017], ["Hf", 0.0051, 0.4534, 0.9289], ["O", 0.8091, 0.8378, 0.9836], ["B", 0.2852, 0.1527, 0.5432], ["Hf", 0.8995, 0.9243, 0.7566], ["O", 0.5874, 0.3343, 0.5546], ["O", 0.3592, 0.7706, 0.8849], ["Hf", 0.9887, 0.8951, 0.9035], ["O", 0.2942, 0.4147, 0.8792], ["O", 0.9463, 0.9837, 0.8452], ["O", 0.1508, 0.5118, 0.7115], ["Hf", 0.4183, 0.1497, 0.8504], ["O", 0.905, 0.9368, 0.47], ["O", 0.3893, 0.3004, 0.7331], ["O", 0.752, 0.2137, 0.5069], ["Hf", 0.0853, 0.6264, 0.755], ["B", 0.1576, 0.8292, 0.7324], ["O", 0.9899, 0.5113, 0.7825], ["O", 0.8414, 0.2085, 0.8113], ["O", 0.4995, 0.7822, 0.9487], ["Hf", 0.3693, 0.857, 0.7589], ["O", 0.506, 0.0741, 0.8998], ["O", 0.3566, 0.9671, 0.9565], ["O", 0.4134, 0.6666, 0.5602], ["B", 0.905, 0.6684, 0.6838], ["O", 0.7279, 0.0226, 0.8749], ["O", 0.1322, 0.5423, 0.9565], ["O", 0.7083, 0.2971, 0.6253], ["O", 0.5178, 0.5047, 0.6909], ["O", 0.8271, 0.4228, 0.8213], ["O", 0.6072, 0.597, 0.4667], ["O", 0.0651, 0.8076, 0.8624], ["O", 0.9464, 0.338, 0.9648], ["Hf", 0.8365, 0.4702, 0.7458], ["B", 0.0902, 0.1511, 0.5109], ["O", 0.9197, 0.3294, 0.7517], ["Hf", 0.2088, 0.7397, 0.8499], ["O", 0.3506, 0.4122, 0.5439], ["O", 0.5737, 0.0658, 0.4665], ["O", 0.0557, 0.765, 0.4928], ["B", 0.1276, 0.6779, 0.49], ["O", 0.4907, 0.926, 0.7917], ["B", 0.8686, 0.4925, 0.8518], ["O", 0.6674, 0.6139, 0.5611], ["O", 0.1431, 0.0274, 0.8428], ["O", 0.1251, 0.1606, 0.9687], ["O", 0.309, 0.0869, 0.804], ["O", 0.5463, 0.187, 0.6208], ["O", 0.967, 0.7599, 0.9421], ["O", 0.5046, 0.2802, 0.8798], ["Hf", 0.7538, 0.8729, 0.664], ["O", 0.5125, 0.8841, 0.5585], ["O", 0.048, 0.451, 0.6481], ["O", 0.167, 0.5857, 0.5763], ["O", 0.03, 0.0086, 0.7818], ["O", 0.4551, 0.4377, 0.6271], ["O", 0.2323, 0.7422, 0.7347], ["O", 0.8579, 0.5477, 0.947], ["O", 0.5472, 0.3078, 0.9554], ["B", 0.8221, 0.9759, 0.5902], ["O", 0.5865, 0.1394, 0.8207], ["O", 0.2121, 0.9346, 0.7307], ["O", 0.2158, 0.1352, 0.7257], ["O", 0.5991, 0.2639, 0.6852], ["O", 0.7581, 0.982, 0.7804], ["B", 0.2081, 0.5972, 0.9296], ["O", 0.7413, 0.0592, 0.5984], ["O", 0.6192, 0.4363, 0.8402], ["O", 0.9341, 0.6047, 0.717], ["O", 0.4179, 0.8989, 0.4644], ["O", 0.9654, 0.4509, 0.8695], ["O", 0.0999, 0.025, 0.6823], ["Hf", 0.5585, 0.7136, 0.5857], ["Hf", 0.4307, 0.916, 0.9095], ["Hf", 0.5347, 0.3702, 0.7247], ["O", 0.525, 0.6287, 0.6349], ["O", 0.6687, 0.6497, 0.9819], ["O", 0.1294, 0.9705, 0.9249], ["B", 0.4482, 0.5937, 0.7726], ["O", 0.1465, 0.3127, 0.79], ["O", 0.8157, 0.5888, 0.8638], ["Hf", 0.2779, 0.2316, 0.7696], ["B", 0.0431, 0.0053, 0.822], ["O", 0.887, 0.488, 0.5907], ["Hf", 0.6941, 0.2919, 0.8172], ["O", 0.1339, 0.332, 0.9136], ["O", 0.3827, 0.4954, 0.483], ["Hf", 0.8621, 0.3601, 0.6389], ["O", 0.6743, 0.363, 0.7621], ["O", 0.7945, 0.8484, 0.9012], ["O", 0.4761, 0.5975, 0.8522], ["O", 0.57, 0.094, 0.5506], ["O", 0.1816, 0.1971, 0.5305], ["O", 0.0462, 0.805, 0.7392], ["Hf", 0.8155, 0.5763, 0.5378], ["O", 0.3729, 0.3796, 0.9729], ["O", 0.9345, 0.6866, 0.5595], ["O", 0.8028, 0.7245, 0.6829], ["O", 0.4426, 0.9032, 0.7091], ["O", 0.794, 0.7215, 0.4999], ["Hf", 0.9634, 0.0699, 0.6548], ["O", 0.4426, 0.9592, 0.6399], ["O", 0.4619, 0.4894, 0.7788], ["O", 0.7425, 0.2483, 0.8822], ["O", 0.1051, 0.1148, 0.4711], ["Hf", 0.4608, 0.6479, 0.9114], ["B", 0.495, 0.9422, 0.676], ["Hf", 0.654, 0.6068, 0.8417], ["O", 0.244, 0.7028, 0.4966], ["O", 0.1735, 0.6219, 0.8928], ["B", 0.6183, 0.2483, 0.6461], ["O", 0.392, 0.2924, 0.8151], ["O", 0.7347, 0.6012, 0.7808], ["O", 0.9244, 0.2252, 0.6652], ["B", 0.4627, 0.3923, 0.9488], ["O", 0.1777, 0.643, 0.8041], ["O", 0.0071, 0.1036, 0.5978], ["O", 0.8743, 0.9325, 0.625]]}, "structure_after_r2scan": {"lattice_angstrom": [[11.782, 0.0, 0.0], [0.0, 11.782, 0.0], [0.0, 0.0, 33.208]], "sites_fractional": [["Ga", 0.9956, 0.0225, 0.4405], ["In", 0.2373, 0.2263, 0.4454], ["Ga", 0.9769, 0.5086, 0.4542], ["In", 0.2897, 0.7894, 0.4427], ["Ga", 0.4957, 0.9869, 0.4258], ["In", 0.6891, 0.2001, 0.4518], ["Ga", 0.4916, 0.521, 0.4426], ["In", 0.7147, 0.7056, 0.4426], ["As", 0.1007, 0.3711, 0.4077], ["As", 0.3726, 0.1241, 0.394], ["As", 0.1146, 0.8784, 0.4031], ["As", 0.3784, 0.6344, 0.3959], ["As", 0.5983, 0.3635, 0.4054], ["As", 0.8682, 0.1423, 0.4016], ["As", 0.6248, 0.8598, 0.3942], ["As", 0.8838, 0.623, 0.4006], ["Ga", 0.9962, 0.2531, 0.3567], ["In", 0.2406, 0.9917, 0.3529], ["Ga", 0.9999, 0.7497, 0.3564], ["In", 0.2389, 0.4926, 0.3583], ["Ga", 0.4974, 0.2509, 0.3542], ["In", 0.7562, 0.0029, 0.355], ["Ga", 0.4987, 0.7474, 0.3517], ["In", 0.7441, 0.4892, 0.3587], ["As", 0.1151, 0.125, 0.3104], ["As", 0.385, 0.375, 0.3104], ["As", 0.1151, 0.625, 0.3104], ["As", 0.385, 0.875, 0.3104], ["As", 0.6151, 0.125, 0.3104], ["As", 0.885, 0.375, 0.3104], ["As", 0.6151, 0.625, 0.3104], ["As", 0.885, 0.875, 0.3104], ["Ga", 0.0, 0.0, 0.2661], ["In", 0.25, 0.25, 0.2661], ["Ga", 0.0, 0.5, 0.2661], ["In", 0.25, 0.75, 0.2661], ["Ga", 0.5, 0.0, 0.2661], ["In", 0.75, 0.25, 0.2661], ["Ga", 0.5, 0.5, 0.2661], ["In", 0.75, 0.75, 0.2661], ["As", 0.1151, 0.375, 0.2217], ["As", 0.385, 0.125, 0.2217], ["As", 0.1151, 0.875, 0.2217], ["As", 0.385, 0.625, 0.2217], ["As", 0.6151, 0.375, 0.2217], ["As", 0.885, 0.125, 0.2217], ["As", 0.6151, 0.875, 0.2217], ["As", 0.885, 0.625, 0.2217], ["Ga", 0.0, 0.25, 0.1774], ["In", 0.25, 0.0, 0.1774], ["Ga", 0.0, 0.75, 0.1774], ["In", 0.25, 0.5, 0.1774], ["Ga", 0.5, 0.25, 0.1774], ["In", 0.75, 0.0, 0.1774], ["Ga", 0.5, 0.75, 0.1774], ["In", 0.75, 0.5, 0.1774], ["As", 0.1151, 0.125, 0.133], ["As", 0.385, 0.375, 0.133], ["As", 0.1151, 0.625, 0.133], ["As", 0.385, 0.875, 0.133], ["As", 0.6151, 0.125, 0.133], ["As", 0.885, 0.375, 0.133], ["As", 0.6151, 0.625, 0.133], ["As", 0.885, 0.875, 0.133], ["Ga", 0.0009, 0.9993, 0.0879], ["In", 0.2597, 0.2438, 0.0873], ["Ga", 0.0065, 0.4966, 0.0893], ["In", 0.2503, 0.751, 0.0856], ["Ga", 0.4894, 0.0055, 0.0886], ["In", 0.7576, 0.2453, 0.0887], ["Ga", 0.501, 0.5001, 0.089], ["In", 0.7517, 0.7483, 0.0885], ["As", 0.1253, 0.3767, 0.0458], ["As", 0.3768, 0.1121, 0.0385], ["As", 0.103, 0.8748, 0.0383], ["As", 0.3988, 0.6291, 0.0426], ["As", 0.6239, 0.373, 0.0449], ["As", 0.8937, 0.1247, 0.0418], ["As", 0.611, 0.8807, 0.0483], ["As", 0.8946, 0.6245, 0.0457], ["Ga", 0.0225, 0.2467, 0.0003], ["In", 0.2042, 0.0038, 0.9851], ["Ga", 0.9486, 0.7798, 0.9975], ["In", 0.263, 0.4994, 0.0008], ["Ga", 0.5328, 0.2195, 0.0061], ["In", 0.7454, 0.9991, 0.0037], ["Ga", 0.5416, 0.74, 0.0007], ["In", 0.7603, 0.5015, 0.0022], ["O", 0.8402, 0.9371, 0.5548], ["O", 0.5895, 0.8761, 0.8778], ["O", 0.9709, 0.6766, 0.6527], ["O", 0.8046, 0.4396, 0.6872], ["Hf", 0.8583, 0.1307, 0.8653], ["B", 0.3616, 0.3914, 0.5024], ["O", 0.6503, 0.8435, 0.6143], ["Hf", 0.0998, 0.1379, 0.9063], ["B", 0.0862, 0.4795, 0.6816], ["O", 0.3331, 0.1949, 0.5762], ["O", 0.6045, 0.9674, 0.6766], ["O", 0.9337, 0.071, 0.9165], ["O", 0.6396, 0.1257, 0.9746], ["O", 0.674, 0.7681, 0.8139], ["Hf", 0.7716, 0.6949, 0.9356], ["B", 0.2256, 0.3223, 0.8939], ["Hf", 0.561, 0.9983, 0.6038], ["O", 0.4759, 0.4749, 0.9222], ["O", 0.2528, 0.8811, 0.8116], ["O", 0.8691, 0.4914, 0.493], ["Hf", 0.4359, 0.4197, 0.8536], ["B", 0.9507, 0.17, 0.5694], ["Hf", 0.6232, 0.9642, 0.8164], ["Hf", 0.6939, 0.2152, 0.5618], ["B", 0.7506, 0.717, 0.7873], ["Hf", 0.2889, 0.5818, 0.5377], ["Hf", 0.4723, 0.9953, 0.5139], ["Hf", 0.4432, 0.3189, 0.5868], ["B", 0.4899, 0.5277, 0.6509], ["O", 0.3279, 0.9955, 0.8655], ["Hf", 0.6052, 0.193, 0.9174], ["B", 0.6994, 0.9066, 0.8858], ["O", 0.104, 0.5645, 0.4812], ["O", 0.2598, 0.2093, 0.8864], ["O", 0.8572, 0.9709, 0.7004], ["B", 0.2526, 0.993, 0.8302], ["O", 0.4335, 0.7022, 0.7662], ["B", 0.168, 0.0391, 0.7131], ["O", 0.6312, 0.6555, 0.9011], ["O", 0.8438, 0.7696, 0.7731], ["O", 0.0071, 0.2141, 0.8602], ["O", 0.9795, 0.1514, 0.5289], ["O", 0.8695, 0.2493, 0.5789], ["Hf", 0.981, 0.3353, 0.8073], ["O", 0.3232, 0.0611, 0.5226], ["O", 0.3044, 0.6145, 0.9469], ["Hf", 0.9063, 0.8315, 0.5145], ["O", 0.356, 0.2892, 0.4855], ["Hf", 0.0079, 0.5974, 0.6019], ["Hf", 0.9976, 0.4513, 0.9293], ["O", 0.8055, 0.8397, 0.9829], ["B", 0.2789, 0.15, 0.5444], ["Hf", 0.8928, 0.9245, 0.7575], ["O", 0.5763, 0.3347, 0.5542], ["O", 0.3505, 0.7702, 0.8856], ["Hf", 0.9794, 0.8917, 0.9038], ["O", 0.2844, 0.4127, 0.8815], ["O", 0.9395, 0.9814, 0.8451], ["O", 0.1391, 0.5122, 0.7125], ["Hf", 0.4103, 0.149, 0.8514], ["O", 0.9025, 0.9391, 0.4711], ["O", 0.3852, 0.2991, 0.7345], ["O", 0.7442, 0.2154, 0.5077], ["Hf", 0.0742, 0.6274, 0.7562], ["B", 0.1492, 0.8297, 0.7326], ["O", 0.9814, 0.5123, 0.784], ["O", 0.8325, 0.2079, 0.8117], ["O", 0.492, 0.7818, 0.9494], ["Hf", 0.3592, 0.859, 0.7596], ["O", 0.5017, 0.0724, 0.9002], ["O", 0.3495, 0.9702, 0.9561], ["O", 0.4063, 0.6668, 0.5598], ["B", 0.8959, 0.6685, 0.6846], ["O", 0.7236, 0.0142, 0.8715], ["O", 0.1238, 0.5399, 0.9572], ["O", 0.7009, 0.3023, 0.625], ["O", 0.5094, 0.5061, 0.6909], ["O", 0.8174, 0.4219, 0.8218], ["O", 0.6034, 0.5959, 0.4668], ["O", 0.0575, 0.8059, 0.8624], ["O", 0.94, 0.3377, 0.9662], ["Hf", 0.8281, 0.468, 0.747], ["B", 0.0836, 0.1498, 0.5122], ["O", 0.9142, 0.3299, 0.7533], ["Hf", 0.2012, 0.7383, 0.8506], ["O", 0.3423, 0.412, 0.5439], ["O", 0.5701, 0.0651, 0.4669], ["O", 0.0457, 0.7598, 0.4914], ["B", 0.1214, 0.6761, 0.4896], ["O", 0.4802, 0.9243, 0.7933], ["B", 0.8586, 0.4912, 0.8525], ["O", 0.6607, 0.6178, 0.5623], ["O", 0.1359, 0.0271, 0.8438], ["O", 0.1178, 0.1573, 0.9689], ["O", 0.3013, 0.0869, 0.8046], ["O", 0.5413, 0.1896, 0.6205], ["O", 0.9604, 0.7547, 0.9416], ["O", 0.4941, 0.2794, 0.8821], ["Hf", 0.7446, 0.8745, 0.6655], ["O", 0.5039, 0.8854, 0.5593], ["O", 0.0392, 0.4501, 0.6487], ["O", 0.1584, 0.5862, 0.5755], ["O", 0.0232, 0.0099, 0.7823], ["O", 0.4465, 0.4411, 0.627], ["O", 0.2234, 0.7424, 0.7347], ["O", 0.8498, 0.5435, 0.9467], ["O", 0.5386, 0.3092, 0.9571], ["B", 0.8132, 0.9759, 0.5907], ["O", 0.5774, 0.1392, 0.8208], ["O", 0.203, 0.9355, 0.7309], ["O", 0.2095, 0.136, 0.7265], ["O", 0.592, 0.268, 0.6849], ["O", 0.7484, 0.9807, 0.7792], ["B", 0.1992, 0.5959, 0.9305], ["O", 0.7325, 0.0598, 0.5984], ["O", 0.609, 0.4345, 0.8407], ["O", 0.9247, 0.6053, 0.7179], ["O", 0.4139, 0.8989, 0.4643], ["O", 0.9563, 0.4486, 0.8697], ["O", 0.0939, 0.0277, 0.6821], ["Hf", 0.55, 0.7162, 0.5863], ["Hf", 0.4238, 0.9156, 0.9098], ["Hf", 0.5279, 0.3725, 0.7251], ["O", 0.5139, 0.6324, 0.6354], ["O", 0.6642, 0.6498, 0.9821], ["O", 0.1198, 0.9666, 0.9258], ["B", 0.4419, 0.5967, 0.77], ["O", 0.1395, 0.3125, 0.7908], ["O", 0.8055, 0.5869, 0.8648], ["Hf", 0.2713, 0.2319, 0.7706], ["B", 0.0365, 0.005, 0.8226], ["O", 0.8805, 0.4902, 0.5905], ["Hf", 0.6852, 0.2904, 0.8173], ["O", 0.1233, 0.3279, 0.9144], ["O", 0.3781, 0.4943, 0.483], ["Hf", 0.856, 0.3613, 0.6392], ["O", 0.6684, 0.3631, 0.7622], ["O", 0.787, 0.8434, 0.9007], ["O", 0.4653, 0.5959, 0.853], ["O", 0.562, 0.0947, 0.5508], ["O", 0.1733, 0.1925, 0.5335], ["O", 0.0372, 0.8067, 0.7391], ["Hf", 0.8084, 0.5797, 0.5385], ["O", 0.363, 0.3791, 0.9741], ["O", 0.9281, 0.6896, 0.56], ["O", 0.7941, 0.7259, 0.6836], ["O", 0.4339, 0.9107, 0.7108], ["O", 0.7862, 0.7249, 0.5003], ["Hf", 0.9549, 0.0691, 0.6556], ["O", 0.4335, 0.9652, 0.6412], ["O", 0.458, 0.4925, 0.7762], ["O", 0.7323, 0.2432, 0.8827], ["O", 0.1008, 0.116, 0.4721], ["Hf", 0.4514, 0.6482, 0.9124], ["B", 0.486, 0.9485, 0.6774], ["Hf", 0.6432, 0.6058, 0.8421], ["O", 0.2371, 0.704, 0.4965], ["O", 0.1651, 0.6202, 0.8934], ["B", 0.6118, 0.2527, 0.6459], ["O", 0.3833, 0.2939, 0.8167], ["O", 0.7273, 0.6025, 0.7815], ["O", 0.9146, 0.2242, 0.665], ["B", 0.4535, 0.3925, 0.9505], ["O", 0.1715, 0.6433, 0.8043], ["O", 0.9961, 0.1011, 0.5981], ["O", 0.8632, 0.9334, 0.6259]]}, "definitions": "The barrier for holes is the channel's valence edge less the insulator's, and that for electrons is the insulator's conduction edge less the channel's. By our own rule, the glass's valence edge passes over one filled level for every 20 anions, which in oxides usually puts it 0.2 to 0.7 eV under the highest, and with nitrogen can put it further. Its conduction edge passes over up to as many empty levels that are spread over fewer than ten atoms.", "run_times": ["r²SCAN and HSE06 on the channel's crystal in our DFT code (8 atoms): 279 s on 16 vCPUs (AMD EPYC).", "melt, quench and vibrations of the glass with PET-MAD, 6 runs (112 atoms): 1,293 to 2,456 s each on 4 vCPUs (AMD EPYC, Intel Xeon).", "r²SCAN relaxation of the glass in our DFT code, 6 runs (112 atoms): 254 to 1,064 s each on 16 vCPUs (AMD EPYC, Intel Xeon).", "levels of the glass in our DFT code, once with HSE06 and twice with dielectric-dependent PBE0, 6 runs (112 atoms): 406 to 943 s each on 16 vCPUs (AMD EPYC, Intel Xeon).", "melt and quench of the insulator on the channel with PET-MAD, 10 runs (254 atoms): 772 to 2,108 s each on 16 vCPUs (AMD EPYC, Intel Xeon).", "r²SCAN relaxation of the stack in our DFT code, 10 runs (254 atoms): 382 to 795 s each on 16 vCPUs (Intel Xeon)."]}